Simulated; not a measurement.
{"formula": "Ca2SiS4", "space_group": "P2_1", "property": "spin–orbit splittings at the band edges", "method": {"name": "r²SCAN with spin–orbit coupling", "program": "dft", "known_error": "In our tests on 11 semiconductors with no atom heavier than tellurium, r²SCAN's split-off energies were typically 5% under the measured ones (in Carrier and Wei, arXiv:cond-mat/0403409), while its gaps are usually too narrow, and its spin splittings have had only one test against measurement (Sakano et al., arXiv:1205.3005)."}, "notes": ["The bands, and so the gap, were made self-consistent with spin–orbit coupling, with no atom moved.", "Coordinates of k are in the reciprocal axes of the conventional cell.", "The remaining notes are on the crystal's structure and ground state.", "The gap in r²SCAN is typically 20 to 30% too narrow, by our tests."], "caution": "The crystal's structure or ground state is in some doubt; see the notes after the results.", "values": {"r²SCAN_gap_without_the_coupling_eV": 3.28, "r²SCAN_gap_with_the_coupling_eV": 3.28, "valence_top_at": "Γ", "conduction_bottom_at": "zone-boundary point k = (0.5, 0, 0)", "valence_spin_splitting_meV": 0, "valence_spin_splitting_coefficient_α_eV_Å": "under 0.05", "conduction_spin_splitting_meV": 0, "conduction_spin_splitting_coefficient_α_eV_Å": "under 0.05"}, "structure": {"cell": {"a": 6.425, "b": 6.667, "c": 7.676, "beta": 107.52}, "sites": [["Ca", "2a", 0.2179, 0, 0.0505], ["Ca", "2a", 0.2568, 0.0138, 0.5641], ["Si", "2a", 0.2361, 0.4623, 0.8053], ["S", "2a", 0.0077, 0.7348, 0.2619], ["S", "2a", 0.0387, 0.7247, 0.752], ["S", "2a", 0.4153, 0.4205, 0.0821], ["S", "2a", 0.4322, 0.4281, 0.629]], "relaxed_in": "r²SCAN", "starting_structure": "a calculated one from the Open Quantum Materials Database"}, "ground_state": {"method": "r²SCAN", "program": "dft", "energy_above_hull_meV_per_atom": 39, "magnetic_order": "none"}, "notes_on_the_results": {"notes": ["Without the coupling, neither edge is a threefold level that lies clear of the other bands, so no split-off energy is given.", "Spins at the valence edge: the band's two branches lie within 1 meV of each other. Near Γ they have no splitting that is linear in k, or one with a coefficient under 0.05 eV Å. The fit gives about 0.021, which is too small to be resolved here.", "Spins at the conduction edge: the band's two branches lie within 1 meV of each other. Near the zone-boundary point k = (0.5, 0, 0) they have no splitting that is linear in k, or one with a coefficient under 0.05 eV Å.", "The remaining notes are on the crystal's structure and ground state.", "The crystal lies 39 meV per atom above another structure of this formula, one from the Materials Project in space group Pnma."]}, "run_times": {"this_property": ["r²SCAN+SOC single point with band energies (14 atoms, 30 k-points, with a search for the band edges over many further k-points): 57 s on 16 vCPUs (AMD EPYC)."]}}